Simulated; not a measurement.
{"film": "amorphous In–Zn oxide (In:Zn = 1:2)", "defect": "one added H", "method": "Plane-wave PAW DFT in VASP 6.6.1, with the potentials In_d, Ga_d_GW, Zn, O and H, at 450 eV, in a periodic amorphous cell of about 72 metal atoms, made self-consistent at the one k-point (¼, ¼, ¼). Each run begins with a rough one in PBEsol, which in a charged cell gives a BRMIX warning, as it starts from neutral atoms. Every run is a single point at a structure that r²SCAN relaxed in our DFT code, in a cell that a learned potential had quenched. A defect's structure is a minimum from a search about one site. It needn't be the lowest there, nor its charge the stable one. The cell has one defect for about 100 O, and a uniform background cancels any charge. Its O are matched to the perfect film's by the least movement, which also names any vacant site, and a distance from the defect is from the nearest of that site and its H. r²SCAN and LAK are meta-GGAs, and HSE06 is a screened hybrid. A shift is a core electron's binding energy, as XPS sees it, less its element's mean in the perfect cell. An initial-state shift has no hole, and is that of the depth of r²SCAN's 1s level, for the metals too. A shift with the hole comes from the cost in total energy of taking an electron from one atom's O 1s, In 3d, Ga 2p or Zn 2p shell and out of the cell, while the valence electrons relax, without spin, and the atoms and the other core electrons are held. That cost less the 1s level's depth is set against its mean over eight O, or two atoms of that metal, drawn at random from the perfect cell, and the difference is added to the initial-state shift. A defect's cell is aligned with the perfect one on the levels of the half of the atoms that lie furthest from the defect. The atoms described are any hydroxyl's O, the nearest metal to any H on metal and, where electrons are trapped, the nearby metal or pair of metals whose spheres gain most s electrons in r²SCAN. Beside an H, those must also match the metals that hold the electrons in our DFT code. If that leaves no O or no metal, the most changed one is added, which is that within 4 Å whose 1s level the defect moves most, up or down. In, Ga and Zn count as bonded to O within 2.65, 2.35 and 2.5 Å, and to H within 2.45, 2.2 and 2.25, and H to O within 1.3.", "film's_making": "The film is modelled by 7 cubic, periodic and stoichiometric cells of 156 atoms, with no surface and no hydrogen of their own. A learned potential cooled each from a melt, at 10 K/ps from 1,900 to 700 K, at no pressure. 1 more of this film's cells was dropped for beginning to crystallise. r²SCAN relaxed the cells to zero pressure, though a cube keeps a shear stress of about 1 GPa, and aged them: it put a vacancy (neutral, and +2) or a proton at each O, or a hydride beside each metal atom, relaxed, undid that and relaxed again, and kept any form that was over 0.04 eV lower with no O–O or metal–metal bond. A wider search can still find lower ones. A sputtered or ALD film isn't made so, and its structure may differ.", "known_errors": "An initial-state shift can have the wrong sign beside a defect: in our first 450 or so defects, r²SCAN's hole added 0.4 to 1.0 eV at a hydroxyl, and took 0.3 to 1.0 eV from a metal with trapped electrons, 0.2 ± 0.1 from a hydride's metal and 0.1 ± 0.2 from an O beside a vacancy. Beside a charged defect that was alone, with no free carriers, the shifts would be roughly 0.2 eV higher for each positive charge and lower for each negative one, which can be 100% of them, and that isn't added. The few drawn atoms leave the zero of the shifts with a hole unsure by about 0.04 eV, or 8% of a shift of 0.5 eV. In five defects' cells, a cutoff of 600 eV or four k-points moved r²SCAN's shifts by at most 0.01 eV, or 2% of their mean size. Between gases, such shifts were within about 5% of those of PySCF with all electrons, though each metal had only two or three gases. No larger cell was tried, and no second code has repeated a film.", "lab_check": "Against hydroxyls' measured O 1s shifts in eight crystalline hydroxides and oxyhydroxides, r²SCAN's were 14% (0.16 eV) off on average, mostly too small, which passes our bar of 25%. LAK's and HSE06's were 12% off. In amorphous InGaZnO₄, ZnGa₂O₄ and ZnAl₂O₄, seven separations of O 1s from a metal's line, less the same in that metal's own oxide, were 92% (0.23 eV) off in r²SCAN, which misses that bar, though the sources themselves scatter by 0.1 to 0.3 eV. The shifts of metal–metal bonds in GaSe and InSe had the right sign and were 33% too small, but are too few for a test. No shift at a vacancy or a hydride was checked.", "series": "XPS shifts: added H atoms in amorphous In–Zn oxide (In:Zn = 1:2)", "cell": {"name": "cell 4, site 102", "atoms_with_no_defect": "In24 Zn48 O84", "side_Å": 12.48, "film's_density_g/cm³": 6.17}, "charge": "−1", "hydrogen_is": "H on metal", "atoms_within_4_Å_of_the_defect_or_described_below,_by_their_numbers_in_this_cell,_xyz_in_Å": "H 156: 0.00 0.00 0.00; Zn 40: -0.24 -0.14 1.58; In 5: -0.09 0.78 -1.64; Zn 34: 1.98 -1.30 -0.10; O 140: -0.79 -1.41 -1.73; O 118: 2.03 0.27 -1.32; O 137: 1.58 -0.79 1.88; O 102: -0.83 1.81 1.66; O 135: -2.18 1.05 -1.05; O 148: -0.92 -1.96 1.68; Zn 36: -0.88 -2.73 -0.18; O 133: 0.65 2.80 -0.78; Zn 53: -2.67 1.36 0.86; Zn 26: 1.17 2.10 2.08; In 10: -2.90 -0.99 -1.10; O 121: 1.08 -3.08 -0.04; Zn 31: -0.77 3.42 0.32; O 100: 2.89 1.78 1.12; O 110: -3.38 -0.46 1.07; In 1: 2.81 2.27 -0.99; In 21: 0.95 -2.85 2.34; O 83: 0.21 1.32 -3.60; Zn 57: 3.56 0.10 1.63", "about_this_form": ["This form came from a search for H on metal, which usually isn't the lowest at this charge: in r²SCAN a hydroxyl beside a metal–metal bond is often lower."], "atoms": [{"line": "O 1s of atom 140", "is": "the most changed O within 4 Å", "neighbours_(and_how_many_O_each_metal_has)": "Zn at 1.88 Å (4 O), Zn at 2.04 Å (4 O), In at 2.24 Å (6 O), In at 2.30 Å (5 O)", "from_the_defect_Å": 2.37, "in_the_perfect_film": "Zn at 1.93 Å (4 O), Zn at 2.07 Å (4 O), In at 2.22 Å (5 O), In at 2.30 Å (6 O)", "moved_from_there_Å": 0.24, "initial-state_shift_in_r²SCAN_eV": -0.42, "of_which_the_change_from_the_perfect_film_eV": -0.4, "shift_with_the_hole_eV": {"r²SCAN": -0.43, "LAK": -0.45, "HSE06": -0.46}}, {"line": "Zn 2p of atom 40", "is": "the nearest metal to an H on metal", "neighbours": "O at 1.95, 1.96 and 2.03 Å; H at 1.60 Å; nearest metal Zn at 2.69 Å", "from_the_defect_Å": 1.6, "in_the_perfect_film": "O at 1.91, 1.91 and 1.93 Å; nearest metal Zn at 2.77 Å", "moved_from_there_Å": 0.21, "initial-state_shift_in_r²SCAN_eV": 0.47, "of_which_the_change_from_the_perfect_film_eV": -0.28, "shift_with_the_hole_eV": {"r²SCAN": 0.1, "LAK": 0.06, "HSE06": 0.07}}], "other_atoms_within_4_Å": {"columns": "the atom (and its neighbours), its distance from the defect in Å, its initial-state shift in r²SCAN, and the change in that from the perfect film, in eV", "rows": ["In 5 (5 O and 1 H, was 5 O) 1.82 -0.28 -0.30", "Zn 34 (4 O) 2.37 0.01 0.00", "O 118 (In2Zn2) 2.43 -0.04 -0.34", "O 137 (InZn4, was InZn3) 2.58 -0.64 -0.17", "O 102 (Zn5) 2.59 0.26 -0.30", "O 135 (In3Zn) 2.64 -0.02 -0.26", "O 148 (InZn3) 2.74 -0.21 -0.14", "Zn 36 (4 O) 2.88 0.08 -0.07", "O 133 (In2Zn2) 2.98 -0.29 -0.17", "Zn 53 (4 O) 3.12 0.19 -0.09", "Zn 26 (4 O) 3.18 0.33 -0.01", "In 10 (6 O) 3.26 -0.26 -0.07", "O 121 (InZn3) 3.26 0.25 -0.05", "Zn 31 (4 O) 3.52 0.00 -0.12", "O 100 (In2Zn2) 3.57 0.20 -0.04", "O 110 (In2Zn2) 3.58 0.04 -0.08", "In 1 (6 O) 3.75 -0.23 -0.14", "In 21 (6 O) 3.81 -0.30 -0.07", "O 83 (InZn2) 3.84 -0.60 -0.02", "Zn 57 (5 O, was 4 O) 3.92 -0.10 0.07"]}, "initial-state_shifts_in_r²SCAN_of_the_cell's_84_O": {"mean_change_from_the_perfect_film_of_the_11_within_4_Å_eV": -0.18, "greatest_eV": {"here": 0.5, "at_the_same_sites_in_the_perfect_film": 0.56}, "number_over_+0.8_eV": {"here": 0, "at_the_same_sites_in_the_perfect_film": 0}}, "rough_addition_to_the_shifts_beside_the_defect_if_it_were_alone,_with_no_background_or_free_carriers,_as_a_point_charge_in_the_film's_calculated_static_permittivity_eV": -0.19, "mean_seconds_for_one_hole_on_16_vCPUs,_with_the_last_two_starting_from_r²SCAN's_orbitals": {"the start in PBEsol": 184, "r²SCAN": 371, "LAK": 358, "HSE06": 1718}, "run_times": ["r²SCAN ground state, with core levels and field gradients, in VASP, 2 runs (156 to 157 atoms): 508 to 675 s each on 16 vCPUs (AMD EPYC, Intel Xeon).", "single points with a core hole in r²SCAN, then LAK, then HSE06, in VASP, 2 runs (157 atoms): 2,360 to 2,906 s each on 16 vCPUs (AMD EPYC, Intel Xeon).", "LAK ground state, with core levels and field gradients, in VASP (157 atoms): 675 s on 16 vCPUs (AMD EPYC).", "HSE06 ground state, with core levels and field gradients, in VASP (157 atoms): 2,411 s on 16 vCPUs (AMD EPYC)."]}